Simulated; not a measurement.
{"step": "SiI2OCH3* → CH3O* + SiI2*", "face": "NbSi₂(10-12)", "about": "Part of a network of reactions for the thermal atomic layer deposition of NbSi2 on itself. The slab was cut from the crystal at rev-vdW-DF2's lattice (a = 4.810, c = 6.607 Å), and is 7.6 Å thick, with its lowest 52% of atoms held and Si outermost. In rev-vdW-DF2 it had the lowest surface energy, by only 1 to 3%, of 24 endings of 6 low-index faces that aren't polar, each in its smallest cell, at chemical potentials midway between those of the film's equilibria with its two neighbouring solids. In rev-vdW-DF2's tests of this slab with Cl, CO and an adatom, a finer k-mesh than the energies' moved an energy of adsorption by up to 0.006 eV (0.5%), a wider cell (where the site was the same) by 0.01 eV (1.0%), and more held layers by 0.03 eV (2.5%), where the percentages are of those energies' mean size.", "method": "Plane-wave PAW DFT in our DFT code. rev-vdW-DF2 made the structures and vibrations, from starts that learned potentials proposed, and r²SCAN+rVV10, optB88-vdW and RPBE are single points on those structures. optB88-vdW is close kin to rev-vdW-DF2, so their agreement shows little, and RPBE has no dispersion, so it binds large fragments too weakly. A star marks what is adsorbed. Each fragment is alone in its cell on a clean face, where a film that grows is crowded and rough. Energies are electronic, with no zero-point energy unless they say so. The slab is Nb27Si60, with its lowest 45 atoms held, in a cell of 1.53 nm² by 25 Å, with a dipole correction. Its k-mesh is 2×2 shifted for structures and 3×3 shifted for energies, which are extrapolated from a Gaussian smearing of 0.2 eV. Each energy had a search for lower electronic states. rev-vdW-DF2's also tested for a magnet, and the other methods have spin only where it found one. Wavenumbers are with the slab held still, so by the reduced mass the stretch of a bond to one of its atoms is too low, by up to about half where that atom is much the lighter. Reactants and products are each at their lowest found, and apart, from runs that aren't among those timed here. Atoms count as bonded within 1.22 times the sum of their covalent radii plus 0.1 Å, and hollows of different stacking aren't told apart.", "search": "The learned potential PET-MAD began 18 scans and 40 guesses with the bonds half made, and refined the lowest, which it also tried at 24 other places. Another learned potential climbed from 32 copies of the lowest tops. DFT tried 3 of the lowest paths, and a lower one may exist. Moves between sites and conformers are taken to be faster than the step. One calculator jumped between all these structures, which is the likely cause of any warning on its trajectory's energy.", "known_errors": ["Against 15 barriers of small molecules on Ru, Rh, Ir and NiAl, derived from measurements (three are those of functionals that match molecular beams, one of them RPBE), the mean absolute error was 0.41 eV (46% of the mean size) in rev-vdW-DF2, 0.50 (55%) in r²SCAN+rVV10, 0.35 (39%) in optB88-vdW and 0.16 (18%) in RPBE. On average rev-vdW-DF2 put the 7 from the gas 0.56 eV (77%) too low, the 5 splittings on the surface 0.29 eV (31%) too low and the 3 recombinations 0.28 eV (22%) too high. In rev-vdW-DF2, 29 differences between them of over 0.2 eV (0.87 on average) were 58% off, and 86% had the right sign. So rev-vdW-DF2 missed our pass mark (0.2 eV and 25%, with differences under 50% off and 85% right in sign). RPBE met it. Trends between faces are barely tested. No measured case had a halogen, a precursor or a large ligand, or was on Mo or a silicide.", "A random 162 steps were searched again on PET-MAD alone, about three times as hard and from another seed. In rev-vdW-DF2 its top was over 0.1 eV lower (about 14% of a typical barrier) in 24, and that much higher in 11. Only 10 of the lower ones were converged saddles that lead to the products, and those were at most 0.5 eV lower.", "As a test of the program alone, VASP made r²SCAN+rVV10 single points on the same structures for 1099 steps of smaller fragments without spin. Its barriers differed from our DFT code's by a mean 0.004 eV (0.6% of their mean size), and by at most 0.03."], "outcome": "The top is a saddle that was converged on DFT's forces, with a negative curvature along its mode. DFT relaxations from its two sides gave the structures before and after it. Those could stop at 0.05 eV/Å, so either may be a shelf and no true minimum.", "top_above_the_reactants_eV": {"rev-vdW-DF2": 0.3, "r²SCAN+rVV10": 0.29, "optB88-vdW": 0.26, "RPBE": 0.11, "range": "0.19 eV, 79% of their mean size (0.04 eV without RPBE)"}, "reaction_energy_eV": {"rev-vdW-DF2": -0.17, "r²SCAN+rVV10": -0.42, "optB88-vdW": -0.1, "RPBE": -0.14, "range": "0.32 eV, 154% of their mean size (0.32 eV without RPBE)", "signs": "agree"}, "rates": {"about": "By transition-state theory, at kT/h over the highest in free energy of the top and the two sides, with no tunnelling, diffusion or count of equivalent paths. Where two fragments meet, a constant is per site, and is to be multiplied by both coverages. The adsorbate's atoms vibrate harmonically on a rigid slab, with imaginary modes and those under 50 cm⁻¹ raised to that, which understates the entropy of what is loosely bound.", "°C": [200, 300, 400], "forward": {"rev-vdW-DF2_zero_point_change_to_the_top_eV": -0.02, "rev-vdW-DF2_prefactor_over_the_top_at_300_°C_per_s": "4.3e+12", "log10_rate_constant_per_s": {"rev-vdW-DF2": [9.6, 10.2, 10.6], "r²SCAN+rVV10": [9.8, 10.3, 10.6], "optB88-vdW": [10.0, 10.5, 10.8], "RPBE": [11.6, 11.8, 11.9], "range": [2.0, 1.6, 1.3], "range_without_RPBE": [0.4, 0.3, 0.2]}}, "backward": {"rev-vdW-DF2_zero_point_change_to_the_top_eV": -0.01, "rev-vdW-DF2_prefactor_over_the_top_at_300_°C_per_s": "2.9e+12", "log10_rate_constant_per_s": {"rev-vdW-DF2": [7.5, 8.4, 9.0], "r²SCAN+rVV10": [5.0, 6.3, 7.2], "optB88-vdW": [8.7, 9.3, 9.8], "RPBE": [9.8, 10.3, 10.6], "range": [4.8, 4.0, 3.4], "range_without_RPBE": [3.7, 3.0, 2.6]}}}, "in_rev-vdW-DF2": {"apart": {"SiI2OCH3*": "O to 1 Si; Si to 1 Nb and 1 Si; I to 1 Nb", "CH3O*": "O to 1 Nb and 1 Si", "SiI2*": "I to 1 Nb; Si to 1 Nb and 3 Si"}, "along_the_path": {"before": {"eV_against_the_top_on_the_structures_mesh": -0.27, "parting_O5–Si6_Å": 1.84, "bonded": "O to 1 Si; Si to 1 Nb and 1 Si"}, "top": {"eV_against_the_top_on_the_structures_mesh": 0.0, "parting_O5–Si6_Å": 2.75, "bonded": "O to 1 Si; Si to 1 Nb and 2 Si"}, "after": {"eV_against_the_top_on_the_structures_mesh": -0.04, "parting_O5–Si6_Å": 3.32, "bonded": "O to 1 Si; Si to 1 Nb and 1 Si"}}, "at_the_top": {"bonds_to_the_slab_Å": {"O5–Si(s)": [1.68], "Si6–Nb(s)": [2.5], "Si6–Si(s)": [2.76, 2.92]}, "own_bonds_Å": {"C1–H2": 1.1, "C1–H3": 1.1, "C1–H4": 1.1, "C1–O5": 1.43, "Si6–I7": 2.51, "Si6–I8": 2.49}, "bader_charge_e": -0.93, "bader_charges_e": {"C1": 0.47, "H2": 0.03, "H3": 0.01, "H4": 0.02, "O5": -1.35, "Si6": 0.72, "I7": -0.41, "I8": -0.43}, "work_function_eV": {"clean": 4.98, "with_it": 4.84}, "d_band_centre_of_the_bonded_atoms_when_clean_eV": 0.64, "largest_move_of_a_slab_atom_Å": 0.2, "wavenumbers_cm-1": "9i 18 32 55 60 63 81 107 115 161 193 257 320 389 527 1015 1126 1145 1414 1430 1434 2902 2969 3021", "structure_Å": "C1 0.00 0.00 2.41; H2 0.00 0.28 3.47; H3 -0.37 -1.03 2.30; H4 1.03 0.06 2.01; O5 -0.85 0.92 1.73; Si6 -3.27 2.23 1.68; I7 -4.03 0.15 2.86; I8 -3.12 3.87 3.54; Si(s) -1.18 0.95 0.09; Nb(s) -2.95 2.72 -0.75; Si(s) -5.29 1.56 -0.07"}}, "doubts": ["Some of these results are doubtful; see the notes after them."], "notes_on_the_results": {"doubts": ["SiI2* moves distant atoms of the slab by up to 0.8 Å, so its energy may include a change of the face itself."]}, "run_times": ["a search for a fragment's poses with the learned potential PET-MAD (95 atoms): 667 s on 16 vCPUs (AMD EPYC).", "a search for a step's saddles with the learned potential PET-MAD (95 atoms): 1,757 s on 16 vCPUs (Intel Xeon).", "rev-vdW-DF2 search for a saddle and its ends in our DFT code, with the learned potential PET-MAD choosing the steps, 2 runs (95 atoms): 504 to 628 s each on 16 vCPUs (AMD EPYC, Intel Xeon).", "rev-vdW-DF2 relaxation of a slab in our DFT code (87 atoms): 33 s on 16 vCPUs (AMD EPYC).", "rev-vdW-DF2 single point on a slab in our DFT code, with a search for lower electronic states, 3 runs (87 to 95 atoms): 16 to 659 s each on 16 vCPUs (AMD EPYC, Intel Xeon).", "r²SCAN+rVV10 single point on a slab in our DFT code, with a search for lower electronic states, 2 runs (87 to 95 atoms): 89 to 274 s each on 16 vCPUs (AMD EPYC, Intel Xeon).", "optB88-vdW single point on a slab in our DFT code, with a search for lower electronic states, 2 runs (87 to 95 atoms): 48 to 141 s each on 16 vCPUs (AMD EPYC, Intel Xeon).", "RPBE single point on a slab in our DFT code, with a search for lower electronic states, 2 runs (87 to 95 atoms): 24 to 105 s each on 16 vCPUs (AMD EPYC, Intel Xeon).", "searches for saddles and their ends with a learned potential, and not DFT (95 atoms): 23 s on one shared H100.", "rev-vdW-DF2 force constants of an adsorbate by finite differences in our DFT code, 2 runs (95 atoms): 544 to 1,010 s each on 16 vCPUs (Intel Xeon)."]}